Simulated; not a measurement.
{"formula": "AlVO4", "space_group": "P6_3mc", "property": "Seebeck coefficient against doping and temperature", "of": {"carriers": "electrons"}, "method": {"name": "Boltzmann equation at a constant relaxation time, on r²SCAN's bands with spin–orbit coupling", "program": "The DFT code and BoltzTraP2 26.3.1", "known_error": "In our only tests with gaps over 1 eV in r²SCAN, on three oxides and TiCoSb, whose gaps reach 2.2 eV, it fell short of all 14 measured coefficients, typically by a third. Our checks add no k-points between the lines that a note describes, so a value can occasionally be off by several times what they show, above all where many bands cross near an edge, as in a supercell."}, "notes": ["Each mass is that of one parabolic band with as many electrons and the same conductivity or Seebeck coefficient.", "The values without an axis are for grains of all orientations side by side.", "While one sign of carrier conducts, the coefficient depends on how the relaxation time changes with energy, and not on its length. The second set of values has scattering in proportion to the density of states, which in doped crystals missed measurements by more, nearly always falling short, and sometimes had the wrong sign.", "Doping only moves the Fermi level in the static crystal's bands, which is crude at 10²¹ per cm³. Phonon drag and polarons are left out, and whether the crystal can be so doped or so heated isn't calculated.", "The remaining notes are on the crystal's structure and ground state.", "In our tests on thirteen oxides of pentavalent V, the gap in r²SCAN was from 13% narrower than the measured one to 30% wider, and more often wider."], "caution": "Some of these results are doubtful; see the notes after them.", "values": {"net_doping_per_cm3": [1e+18, 1e+19, 1e+20, 1e+21], "seebeck_coefficient_microvolt_per_K": {"300 K": [-727, -528, -331, -143], "600 K": [-792, -594, -396, -199], "900 K": [-827, -629, -430, -232]}, "seebeck_coefficient_with_scattering_by_density_of_states_microvolt_per_K": {"300 K": [-681, -483, -286, -107], "600 K": [-757, -558, -360, -166], "900 K": [-800, -602, -404, -207]}, "seebeck_coefficient_by_axis_microvolt_per_K": {"a": {"300 K": [-714, -516, -318, -129], "600 K": [-789, -590, -392, -199], "900 K": [-831, -633, -434, -238]}, "c": {"300 K": [-740, -542, -345, -156], "600 K": [-795, -597, -398, -199], "900 K": [-823, -625, -426, -227]}}, "conductivity_over_relaxation_time_1e18_per_ohm_m_s": {"300 K": [0.0072, 0.072, 0.71, 6.4], "600 K": [0.005, 0.05, 0.5, 4.6], "900 K": [0.0037, 0.037, 0.36, 3.4]}, "conductivity_over_relaxation_time_by_axis_1e18_per_ohm_m_s": {"a": {"300 K": [0.0056, 0.056, 0.55, 4.6], "600 K": [0.0036, 0.036, 0.36, 3.2], "900 K": [0.0027, 0.027, 0.26, 2.5]}, "c": {"300 K": [0.01, 0.1, 1.0, 9.9], "600 K": [0.0079, 0.079, 0.78, 7.3], "900 K": [0.0057, 0.057, 0.57, 5.3]}}, "fermi_level_above_the_conduction_band_bottom_eV": {"300 K": [-0.16, -0.1, -0.04, 0.04], "600 K": [-0.38, -0.26, -0.14, -0.01], "900 K": [-0.61, -0.44, -0.26, -0.07]}, "conductivity_mass_in_electron_masses": {"300 K": [3.9, 3.9, 3.9, 4.4], "600 K": [5.6, 5.6, 5.6, 6.1], "900 K": [7.7, 7.7, 7.7, 8.3]}, "seebeck_mass_in_electron_masses": {"300 K": [6.1, 6.1, 6.1, 5.7], "600 K": [5.1, 5.1, 5.0, 4.8], "900 K": [4.4, 4.4, 4.4, 4.2]}, "highest_power_factor_over_relaxation_time_1e10_W_per_m_K2_s": {"300 K": 13, "600 K": 18, "900 K": 18}, "doping_at_that_power_factor_per_cm3": {"300 K": 7e+20, "600 K": 1e+21, "900 K": 1e+21}, "seebeck_coefficient_at_that_power_factor_microvolt_per_K": {"300 K": -173, "600 K": -199, "900 K": -232}, "gap_of_these_bands_eV": 3.76}, "structure": {"cell": {"a": 5.624, "c": 9.169}, "sites": [["Al", "2b", "1/3", "2/3", 0], ["V", "2b", "1/3", "2/3", 0.3754], ["O", "2b", "1/3", "2/3", 0.1903], ["O", "6c", 0.4977, 0.5023, 0.4369]], "relaxed_in": "r²SCAN", "starting_structure": "a calculated one from the Open Quantum Materials Database"}, "ground_state": {"method": "r²SCAN", "program": "dft", "energy_above_hull_meV_per_atom": 39, "magnetic_order": "none"}, "notes_on_the_results": {"notes": ["The bands have a gap of 3.76 eV, against a gap of 3.77 eV without spin–orbit coupling.", "Within 0.3 eV of their bottom, the conduction bands have minima at M (3 valleys), at L (3 valleys, in one spin–orbit branch, 0.15 eV higher) and at A (one valley, shared by 2 bands, 0.25 eV higher). Valleys with a barrier of under 15 meV between them count as one. Where the coupling parts the spins, a valley that is named for a point may lie beside it. Where two bands cross, the interpolation can make the crossing look like a valley.", "The sums count the calculated bands' states within 1.2 eV of the band edges, with BoltzTraP2's limit on the Fermi function's argument (fd._FD_XMAX) set to 60. For the second set, our script finds the mean squared velocity at each energy in bins of 0.005 meV, on up to eight randomly shifted k-meshes.", "BoltzTraP2 interpolated the bands from 207 k-points that symmetry leaves distinct, and misses further points near the edges by about 1 meV. The crystal's lattice planes lie up to 9.2 Å apart, so each k-point near a band edge was put on a line of 16 across the zone, at right angles to those planes. As a check, the sums were repeated with lines of half as many, and with a Fourier series that is smoother from one line to the next, each time with other random shifts. That changes the given tables of Seebeck coefficients and conductivities by 4% or less, with a coefficient's size taken as at least 86 μV/K and at most 500.", "The highest power factor is sought among the dopings of 10¹⁷ to 10²¹ per cm³ that give the coefficient the carriers' own sign, and leave the Fermi level within 0.5 eV of the gap. At 600 and 900 K it is still rising at one of those limits.", "The remaining notes are on the crystal's structure and ground state.", "The crystal lies 39 meV per atom above another structure of this formula, one from the Materials Project in space group P-1."]}, "run_times": {"this_property": ["r²SCAN+SOC single point with band energies, 2 runs (12 atoms, 48 k-points): 11 s (bands at 24 k-points) and 37 s (bands at 112 k-points) on 16 vCPUs (AMD EPYC).", "r²SCAN+SOC single point with band energies (12 atoms, 48 k-points, bands at 109 k-points): 2.4 min on 4 vCPUs (Intel Xeon).", "BoltzTraP2, band interpolation and Boltzmann transport, 3 runs (12 atoms, 22 bands): from 21 s to 29 s (both of those: 207 irreducible k-points) on 4 vCPUs (AMD EPYC), summing to 75 s.", "BoltzTraP2, band interpolation and search for valleys (12 atoms, 22 bands, 104 irreducible k-points): 2 s on 4 vCPUs (AMD EPYC).", "Together these used 27 vCPU-minutes."]}}